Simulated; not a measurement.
{"property": "capture of carriers at a defect's level", "host": "monoclinic HfO₂", "formula": "HfO2", "space_group": "P2_1/c", "defect": "Lu on a site of Hf next to S on a site of O", "symbol": "Lu_Hf–S_O", "level": "(+3/+2)", "lies_on": "site 2 of O's 2 kinds (3 Hf at a mean 2.08 Å in the crystal)", "method": "Every value is calculated by DFT, and not measured, in our plane-wave PAW DFT code. Each is under its method's name: the screened hybrid HSE06; DD-r²SCAN, which is r²SCAN with a share of 1/ε∞ = 0.22 of unscreened exact exchange; the middle-range hybrid HISS; or plain r²SCAN, whose gap is too narrow. The cell has 144 sites, on r²SCAN's lattice, with one mean-value k-point and smooth cutoffs centred on 510 eV (HSE06 and HISS) and 540 eV (DD-r²SCAN and r²SCAN). Each charge's start came from a search of many sites, shapes and spins in r²SCAN and HSE06, on an earlier build. HSE06 relaxed those starts. To find two states that a downhill path joins, one charge's structure is then given the other charge and relaxed. Each method relaxed both states at those spins, and followed each along the line through the minima, with closed shells kept unpolarised. Lower electronic states were searched for at both minima's structures, and not at the other points. The points take a looser SCF tolerance than the default, which moved a test's energy by under 0.2 meV. Where the carrier leaves its orbital on the defect, the difference of the two curves is extended as a straight line. Levels have Kumagai and Oba's correction (Phys. Rev. B 89, 195205), and count from that method's own band edges. The ions beyond the cell are added, as a second vibration that a point charge displaces, to the relaxation energies, Huang–Rhys factors, light, barriers and cross-sections. Cross-sections follow Alkauskas, Yan and Van de Walle (Phys. Rev. B 90, 075202), on each method's anharmonic curves. All take HSE06's electron–phonon coupling with the bands within 26 meV of the edge, uncorrected for the cell's charge, and a point charge's Sommerfeld factor at HSE06's harmonic mean mass. That analysis is by our own code. There is no spin–orbit coupling, dispersion term, vibrational entropy or narrowing of the gap by vibrations.", "lab_check": {"result": "This kind missed most of the marks that were set before it was compared with measurements. Only its levels passed. The figures are HSE06's, mostly for Si, Ge and GaN, and no gate oxide or silicon nitride was checked.", "levels": "Passed in HSE06 and DD-r²SCAN, and missed in the other two. 55 of 57 were found, and missed by 0.13 eV on average (10% of the gap), and by up to 0.67. DD-r²SCAN's missed by 0.13, HISS's by 0.18 and r²SCAN's by 0.28. Differences within a host missed by 0.14 eV, which is 90% of their mean size, though those over 0.2 eV had the right sign in 93% of pairs. The only three in oxides (Ga₂O₃ and ZnO) were all about 0.4 eV too shallow (34 to 71% of their depth). HSE06's gaps of GaN and AlN are 8% too narrow, and the other hybrids' 5 to 16% too wide. Oxides' gaps may be further off.", "relaxation_energies": "Missed. 20 were too large by 0.17 eV on average (53% of the measured mean), as an offset and not a factor, and the other hybrids' were larger still. In GaN about 0.07 eV of that comes from how the measured ones are defined. Changes within a host were good to 28%, and those over 0.1 eV had the right sign in 96% of pairs. Ten phonon energies were 37% too low, largely as they leave out the ions beyond the cell.", "light": "Missed. All 16 energies were too low, by 0.45 eV on average (17%; DD-r²SCAN's missed by 12% and HISS's by 11%) and by up to 1.3 in ZnO, though changes over 0.2 eV within a host all had the right sign. Ten widths in GaN were within 11% on average, but their order was unreliable.", "cross_sections": "Missed badly. 30 of 44 got a value. The 16 that release under three times their relaxation energy were off by a median factor of 10, and by up to 10⁵. The other 14 were off by a median factor of about 6,000, and by up to 10¹⁰ or more, nearly all too low, as were all 7 at attractive centres.", "barriers": "Missed. The cross-sections' own had a value for only 11, which missed by 0.02 eV on average, or as much as their size. Of the 16 classical barriers on the curves, 8 were under 0.1 eV, and the rest were 0.12 to 2.3 eV. So a high barrier or a small cross-section here doesn't show that the real capture is slow."}, "known_error": "A random sample, of 69 levels of 25 defects, was repeated in HSE06 in a cell about twice as large, at one k-point. In gaps over 2 eV the levels moved by 0.3% of the gap on average, the relaxation energies by 1.5% of their mean and the barriers by 5% of theirs. In narrower gaps those were 1.3%, 7% and 27%, the last mostly in a few cases. Cross-sections typically moved under twofold, but at worst by over 10⁵ (in Ge). By the later, fuller set of those repeats, about one in nine distances between the minima, and one in seven Huang–Rhys factors, moved by 10% or more. Searching 26 crossings in all coordinates changed their barriers by about 20% of their mean, and lowered 5 by over 0.1 eV. In a small cell, VASP's HSE06 repeated 172 sums of the two relaxation energies to 0.3% of their mean in the wider gaps, and to 0.5% in the narrower. In one more it ended in another electronic state, and was 55% higher. A barrier that rests on an extended curve is rough. Searching 61 defects again, with three times the random moves, found a lower state at 7 of their 183 stable charges (4%).", "definitions": "Q is the mass-weighted distance along the straight line from the higher charge's minimum (x = 0) to the lower's (x = 1). A charge's relaxation energy is its energy at the other's structure above its own minimum. Its phonon energy is from the cell's curvature along Q about that minimum, and its Huang–Rhys factor counts the phonons in its relaxation. A barrier on the curves is the least classical energy at which the two states meet, with the carrier at its band's edge. Tunnelling or a crossing off the line can make a real activation energy far lower, and a repulsive centre's field adds to it. Marcus's is (released − λ)²/4λ, for the mean relaxation energy λ, where the two are within twofold. A capture is inverted if it releases more than the final charge's relaxation energy. Light's energies are vertical ones, between the level and that band's edge. They're given where they lie in the gap and both charges keep the carrier on the defect, and don't show that it glows. A width is at half height, for a Gaussian. It takes one vibration along the line for all those in the cell, and so is narrower than they would give wherever soft and stiff ones both take part. A cross-section is for direct capture by many phonons alone, into one final structure, and is the coefficient over √(3kT/m), with the density-of-states mass. It leaves out capture through excited or hydrogen-like states, other vibrations, Auger capture and light, so a real one can be far larger. The carrier is taken to be in its band, though many oxides trap holes by themselves. A host's atom between the sites, with an empty site beside it, has sometimes just swung aside by about 1 Å, with its bonds whole. A small v is a vacancy.", "notes_with_values_in_HSE06_unless_they_name_another_method": ["In this host HSE06 traps a hole with no defect, about 0.11 eV from its band's edge. So a defect binds one only by as much as its level is deeper than that.", "Some of these results are doubtful; see the notes after them."], "band_gap_eV": {"HSE06": 5.72, "DD-r²SCAN": 6.58, "HISS": 6.58, "r²SCAN": 4.59}, "level_above_valence_band_eV": {"HSE06": 1.99, "DD-r²SCAN": 2.35, "HISS": 2.63, "r²SCAN": 1.05}, "distance_between_the_minima_u½Å": {"HSE06": 4.44, "DD-r²SCAN": 4.31, "HISS": 4.35, "r²SCAN": 4.56}, "longest_move_of_an_atom_Å": {"HSE06": 0.45, "DD-r²SCAN": 0.44, "HISS": 0.43, "r²SCAN": 0.46}, "part_of_each_relaxation_energy_from_ions_beyond_the_cell_eV": 0.28, "states": [{"charge": 3, "net_spin_μB": 0, "structure_in_HSE06": "One S lies between the sites, with 2 O at 1.58 to 1.59 Å, 2 Hf at 2.48 to 2.95 Å and 1 Lu at 2.70 Å. One Lu lies 0.30 Å from a 7-fold site of Hf, with 6 O at 2.08 to 2.50 Å and 1 S at 2.70 Å. A 3-fold site of O is empty, 1.17 Å from the S and 2.32 Å from the Lu. Those two atoms are 2.70 Å apart.", "relaxation_energy_eV": {"HSE06": 2.13, "DD-r²SCAN": 2.23, "HISS": 2.49, "r²SCAN": 1.68}, "phonon_energy_meV": {"HSE06": 38, "DD-r²SCAN": 40, "HISS": 41, "r²SCAN": 37}, "Huang_Rhys_factor": {"HSE06": 52.0, "DD-r²SCAN": 53.0, "HISS": 58.0, "r²SCAN": 42.0}}, {"charge": 2, "net_spin_μB": 1, "structure_in_HSE06": "One S lies between the sites, with 2 O at 1.68 to 1.99 Å, 2 Hf at 2.49 to 2.60 Å and 1 Lu at 2.72 Å. One Lu lies on a 7-fold site of Hf, with 6 O at 2.11 to 2.34 Å and 1 S at 2.72 Å. A 3-fold site of O is empty, 1.50 Å from the S and 2.27 Å from the Lu. Those two atoms are 2.72 Å apart.", "relaxation_energy_eV": {"HSE06": 2.56, "DD-r²SCAN": 2.67, "HISS": 2.73, "r²SCAN": 2.5}, "phonon_energy_meV": {"HSE06": 31, "DD-r²SCAN": 33, "HISS": 33, "r²SCAN": 29}, "Huang_Rhys_factor": {"HSE06": 76.0, "DD-r²SCAN": 77.0, "HISS": 77.0, "r²SCAN": 81.0}}], "electron_capture": {"reaction": "Lu_Hf–S_O(+3) + e⁻ → Lu_Hf–S_O(+2)", "centre": "attractive", "energy_released_eV": {"HSE06": 3.73, "DD-r²SCAN": 4.23, "HISS": 3.95, "r²SCAN": 3.54}, "barrier_rests_on_an_extended_curve_in": "HSE06, DD-r²SCAN, HISS and r²SCAN", "barrier_on_the_curves_eV": {"HSE06": "0.1 to 0.3, by where the extension begins", "DD-r²SCAN": "0.3 to 0.5, by where the extension begins", "HISS": "0.1 to 0.3, by where the extension begins", "r²SCAN": "0.1 to 0.2, by where the extension begins"}, "Marcus's_barrier_eV": {"HSE06": 0.2, "DD-r²SCAN": 0.32, "HISS": 0.17, "r²SCAN": 0.25}, "emitted_light_eV": {"HSE06": 1.17, "DD-r²SCAN": 1.55, "HISS": 1.22, "r²SCAN": 1.03}, "absorbed_light_that_frees_the_carrier_eV": {"DD-r²SCAN": 6.46, "HISS": 6.44}, "no_cross_section": "The curves give none."}, "hole_capture": {"reaction": "Lu_Hf–S_O(+2) + h⁺ → Lu_Hf–S_O(+3)", "centre": "repulsive", "energy_released_eV": {"HSE06": 1.99, "DD-r²SCAN": 2.35, "HISS": 2.63, "r²SCAN": 1.05}, "barrier_on_the_curves_eV": {"HSE06": 0.01, "DD-r²SCAN": 0.0, "HISS": 0.0}, "Marcus's_barrier_eV": {"HSE06": 0.01, "DD-r²SCAN": 0.0, "HISS": 0.0, "r²SCAN": 0.13}, "emitted_light_eV": {"DD-r²SCAN": 0.12, "HISS": 0.14}, "absorbed_light_that_frees_the_carrier_eV": {"HSE06": 4.55, "DD-r²SCAN": 5.03, "HISS": 5.36, "r²SCAN": 3.55}, "no_cross_section": "No usable electron–phonon coupling was obtained."}, "agreement_between_methods": {"the_level_lies": {"in the gap's lower half": "HSE06, DD-r²SCAN, HISS and r²SCAN"}, "the_electron's_capture_is": {"inverted": "HSE06, DD-r²SCAN, HISS and r²SCAN"}, "the_hole's_capture_is": {"not inverted": "HSE06 and r²SCAN", "inverted": "DD-r²SCAN and HISS"}, "range_of_λ_among_the_hybrids_as_percent_of_its_mean": 11}, "atoms_in_HSE06": {"orbital_that_takes_the_carrier": "By Löwdin's projections at x = 0.5 and one k-point, which can make like atoms differ, it has 40% on S1 (mostly p), 21% on O2 (mostly p) and 14% on O1 (mostly p), and 1% on the half of the atoms that is furthest from the defect.", "bonds_and_near_distances_that_change_most_Å_from_+3_to_+2": ["O2–S1 1.595 → 1.994", "Hf1–S1 3.057 → 3.434", "Hf3–S1 2.947 → 2.603", "Hf5–S1 3.612 → 3.369", "Hf4–O1 2.409 → 2.180", "Hf4–S1 3.624 → 3.411"], "columns": "atom | place at x = 0, in Å from the defect's middle | move to x = 1, in Å | moments at x = 0 and 1, in μB | Bader charges likewise", "nearest_atoms": ["S1 | 0.33 1.03 0.41 | 0.06 -0.03 0.40 | 0.00 0.40 | 1.15 0.30", "Lu1 | -0.83 -1.40 0.15 | 0.04 0.04 0.00 | 0.00 0.04 | 2.20 2.20", "O1 | 0.38 0.14 1.71 | -0.09 -0.40 0.19 | 0.00 0.13 | -1.33 -1.26", "O2 | 0.85 2.52 0.58 | 0.16 0.33 -0.15 | 0.00 0.23 | -1.32 -1.18", "O3 | -1.44 -2.74 -1.32 | 0.02 0.01 -0.01 | 0.00 0.00 | -1.40 -1.40", "O4 | -1.84 -2.76 1.40 | 0.01 0.01 -0.01 | 0.00 0.00 | -1.40 -1.40", "O5 | 1.14 -2.12 0.46 | 0.04 -0.04 -0.04 | 0.00 0.01 | -1.38 -1.38", "O6 | -1.65 -0.08 -1.50 | 0.01 0.01 0.02 | 0.00 0.01 | -1.42 -1.42", "O7 | -2.24 -0.02 1.28 | -0.04 0.02 -0.03 | 0.00 0.00 | -1.42 -1.41", "Hf1 | -0.29 1.09 -2.59 | 0.00 0.01 0.03 | 0.00 0.01 | 2.75 2.75", "Hf2 | 2.65 1.44 -0.36 | -0.09 0.03 0.06 | 0.00 0.01 | 2.66 2.68", "O8 | 1.48 2.06 -1.99 | 0.01 -0.06 -0.05 | 0.00 0.00 | -1.37 -1.38", "O9 | 0.94 -0.44 -3.08 | -0.03 -0.04 0.02 | 0.00 0.00 | -1.37 -1.37", "O10 | -1.77 2.55 1.39 | -0.06 0.04 0.00 | 0.00 0.00 | -1.40 -1.40", "Hf3 | -1.24 1.11 2.90 | 0.01 0.00 -0.06 | 0.00 0.01 | 2.76 2.74", "O11 | 0.51 2.25 3.18 | 0.04 -0.07 -0.08 | 0.00 0.04 | -1.35 -1.34", "Hf4 | 1.94 -1.60 2.31 | -0.01 -0.04 0.01 | 0.00 0.01 | 2.76 2.76", "Hf5 | 1.80 3.63 2.42 | 0.00 0.00 -0.06 | 0.00 0.01 | 2.78 2.78"]}, "curves_in_HSE06": {"columns": "x | Q in u½Å | the cell's energy in eV above its own minimum, of Lu_Hf–S_O(+3) | of Lu_Hf–S_O(+2). Brackets mark a point that the curve leaves out, as one charge's electrons are changing their state there or before it, and a dash one that wasn't obtained.", "points": ["-0.78 | -3.45 | 2.630 | –", "-0.59 | -2.61 | 1.422 | –", "-0.40 | -1.78 | 0.620 | (3.447)", "-0.22 | -0.99 | 0.180 | (3.010)", "0.00 | 0.00 | 0.000 | (2.277)", "0.25 | 1.11 | 0.188 | 1.397", "0.50 | 2.22 | 0.658 | 0.631", "0.75 | 3.33 | 1.255 | 0.153", "1.00 | 4.44 | 1.845 | 0.000", "1.24 | 5.49 | 2.378 | 0.121", "1.53 | 6.81 | (3.105) | 0.575", "1.85 | 8.21 | (4.094) | 1.425", "2.14 | 9.50 | – | 2.625"]}, "host_crystal": {"primitive_cell_Å": ["5.1136 0.0000 -0.0068", "0.0000 5.1816 0.0000", "-0.8647 0.0000 5.2237"], "supercell_matrix": [[-1, 2, -1], [1, 2, 1], [2, -1, -1]], "nearest_image_Å": 12.4, "means_over_directions_in_r²SCAN": {"optical_permittivity": 4.55, "static_permittivity": 17.6, "mean_longitudinal_optical_phonon_meV": 83}, "masses_of_one_band_and_valley_in_HSE06": {"electron": {"density_of_states": 1.6, "harmonic_mean": 1.3}, "hole": {"density_of_states": 3.1, "harmonic_mean": 2.7}}}, "notes_on_the_results": {"notes_with_values_in_HSE06_unless_they_name_another_method": ["This Lu_Hf–S_O(+3) lies 0.20 eV above the lowest that was found at that charge, and so is metastable. The level between the two charges' lowest states is at 2.19 eV from the valence band's edge.", "In Lu_Hf–S_O(+3), S has left its site.", "In Lu_Hf–S_O(+2), S has left its site.", "Lu_Hf–S_O(+2) is never the lowest charge (a negative U), by at least 0.47 eV: +3 and +1 are equal at 1.72 eV from the valence band's edge.", "In HSE06, DD-r²SCAN, HISS and r²SCAN the range of the electron's barrier includes an extension from a point at which two orbitals seem to mix, which tends to be too high.", "In HSE06, DD-r²SCAN, HISS and r²SCAN the curves leave out one or more points at or between the minima, from where the energy or slope breaks from their trend, so barriers beyond that are less sure."]}, "run_times": ["HSE06 relaxation and search for lower electronic states in our DFT code, 4 runs (144 atoms): 31 to 45 s each on one H100.", "HSE06 in our DFT code: both charges' relaxations, the points of both curves, and the searches for lower electronic states (144 atoms): 249 s on one H100.", "HSE06 relaxation of the perfect supercell, and band edges in the primitive cell, in our DFT code (144 atoms): 19 s on one H200.", "HSE06 electron–phonon couplings with the band edges in our DFT code (144 atoms): 168 s on one H100.", "DD-r²SCAN in our DFT code: both charges' relaxations, the points of both curves, and the searches for lower electronic states (144 atoms): 317 s on one H100.", "DD-r²SCAN relaxation of the perfect supercell, and band edges in the primitive cell, in our DFT code (144 atoms): 17 s on one H200.", "HISS in our DFT code: both charges' relaxations, the points of both curves, and the searches for lower electronic states (144 atoms): 359 s on one H100.", "HISS relaxation of the perfect supercell, and band edges in the primitive cell, in our DFT code (144 atoms): 49 s on one H200.", "r²SCAN in our DFT code: both charges' relaxations, the points of both curves, and the searches for lower electronic states (144 atoms): 1,379 s on 32 vCPUs (AMD EPYC 9755).", "r²SCAN relaxation of the perfect supercell, and band edges in the primitive cell, in our DFT code (144 atoms): 20 s on 32 vCPUs (AMD EPYC)."]}